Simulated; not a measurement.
{"formula": "Ti2GaN", "space_group": "P6_3/mmc", "property": "the elastic constants, and the bulk, shear and Young's moduli", "method": {"name": "small strains, starting from the crystal as relaxed in PBEsol", "program": "our DFT code", "run_in": "PBEsol", "as_run": ["Our DFT code strained the relaxed crystal, in PBEsol."], "in_general": "The cell is strained slightly along each independent direction, its atoms are relaxed, and the elastic constants are read from the stresses, in the ground state's own method and magnetic order. The moduli are Hill's means for a dense polycrystal at 0 K. They say how a perfect crystal gives at first, and nothing of when it yields or breaks. Our DFT code, VASP or ABINIT gives the forces and stresses, and our own scripts fit the constants to them. Outside our DFT code they also relax the atoms, and they correct VASP's stress for its cutoff."}, "notes": ["Our DFT code strained the relaxed crystal, in PBEsol."], "values": {"bulk_modulus_in_GPa": 172, "shear_modulus_in_GPa": 118, "Young's_modulus_in_GPa": 287}, "structure": {"cell": {"a": 2.979, "c": 13.183}, "sites": [["Ti", "4f", "1/3", "2/3", 0.5865], ["Ga", "2c", "1/3", "2/3", 0.25], ["N", "2a", 0, 0, 0]], "relaxed_in": "PBEsol", "starting_structure": "a calculated one from the Materials Project"}, "notes_on_the_results": {"notes": ["Elastic constants in GPa (atoms relaxed under strains of about 2%, x along a and y in the plane of a and b): C₁₁ = 323, C₁₂ = 87.2, C₁₃ = 106, C₃₃ = 300, C₄₄ = 129.", "A polycrystal, by Hill's mean: bulk modulus 172 GPa, shear modulus 118 GPa, Young's modulus 287 GPa, Poisson's ratio 0.22."]}, "run_times": {"this_calculation": ["Our DFT code, PBEsol relaxation in a fixed cell for the elastic constants, 4 runs (8 atoms, 3,174 k-points): from 8 s (2 steps) to 51 s (5 steps) on 16 vCPUs, summing to 1.9 min."]}}